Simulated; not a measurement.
{"formula": "Na3PaS4", "space_group": "P2/c", "property": "band gap", "method": {"name": "HSE06, without phonons or spin–orbit coupling, but for the values that name the coupling", "program": "dft", "known_error": "In our three tests on gaps that end in an empty f level, HSE06 without spin–orbit coupling lay 0 to 1.1 eV above the measured optical gap."}, "notes": ["HSE06's band edges were sought on its k-mesh, at points where the ground state's bands lie at or near their edges, and where its own levels pointed to a narrower gap. So a place that symmetry doesn't fix is usually taken from those bands, and is only rough.", "The change that spin–orbit coupling makes to the gap is from HSE06 made self-consistent with it.", "Coordinates of k are in the reciprocal axes of the conventional cell.", "The remaining notes are on the crystal's structure and ground state.", "Few compounds of Pa have been made, so a missing competing phase is likelier than usual."], "caution": "The crystal's structure or ground state is in some doubt; see the notes after the results.", "structure": {"cell": {"a": 6.994, "b": 8.091, "c": 6.949, "beta": 110.04}, "sites": [["Na", "2e", 0, 0.1084, 0.25], ["Na", "2e", 0, 0.6317, 0.25], ["Na", "2f", 0.5, 0.8798, 0.25], ["Pa", "2f", 0.5, 0.3617, 0.25], ["S", "4g", 0.2604, 0.1441, 0.0227], ["S", "4g", 0.2803, 0.3938, 0.4983]], "relaxed_in": "r²SCAN", "starting_structure": "a guess, made by putting other elements into another crystal's structure, and relaxing or resizing it with learned potentials"}, "values": {"band_gap_eV": 3.0, "gap_type": "indirect, but nearly direct", "valence_top_at": "near k = (0.46, 0, −0.4)", "conduction_bottom_at": "near k = (0.3, 0.04, −0.25)", "least_direct_gap_eV": 3.02, "least_direct_gap_at": "near k = (0.3, 0.04, −0.25)", "band_gap_with_spin_orbit_eV": 2.87, "gap_type_with_spin_orbit": "indirect", "least_direct_gap_with_spin_orbit_eV": 2.9}, "ground_state": {"method": "r²SCAN", "program": "dft", "energy_above_hull_meV_per_atom": 0, "band_gap_eV": 2.12, "band_gap_with_spin_orbit_eV": 1.96, "magnetic_order": "none"}, "notes_on_the_results": {"notes": ["At their nearest, the two edges' k-points lie 0.18 Å⁻¹ apart.", "The remaining notes are on the crystal's structure and ground state.", "Learned potentials relaxed some other structures of this formula and put them higher, and DFT didn't calculate them, so one may still be lower."]}, "run_times": {"this_property": ["HSE06 single point with band energies, 2 runs (16 atoms): 1.8 min (36 k-points, bands at 9 k-points) and 2.0 min (12 k-points, bands at 4 k-points) on 16 vCPUs.", "HSE06+SOC single point with band energies (16 atoms, 12 k-points, bands at 4 k-points): 33 min on 16 vCPUs (Intel Xeon).", "Together these used 9.8 vCPU-hours."]}}